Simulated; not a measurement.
{"formula": "Ag3In2SbSe6", "space_group": "P-3m1", "property": "band gap", "method": {"name": "HSE06, without phonons or spin–orbit coupling, but for the values that name the coupling", "program": "dft", "known_error": "In our tests HSE06 closed several narrow gaps, of up to 0.3 eV, and an optical one of 0.75 eV. A zero can also be false where the real crystal has a lower symmetry."}, "notes": ["The calculation keeps the crystal's symmetry, so it could miss a gap that needs orbitals or charges to order, or atoms to pair."], "structure": {"cell": {"a": 3.997, "c": 19.867}, "sites": [["Ag", "1a", 0, 0, 0], ["Ag", "2d", "1/3", "2/3", 0.3287], ["In", "2d", "1/3", "2/3", 0.8349], ["Sb", "1b", 0, 0, 0.5], ["Se", "2c", 0, 0, 0.2462], ["Se", "2d", "1/3", "2/3", 0.0863], ["Se", "2d", "1/3", "2/3", 0.5862]], "relaxed_in": "r²SCAN", "starting_structure": "a calculated one from the Alexandria database"}, "values": {"band_gap_eV": 0.0, "band_gap_with_spin_orbit_eV": 0.0}, "ground_state": {"method": "r²SCAN", "program": "dft", "energy_above_hull_meV_per_atom": 49, "band_gap_eV": 0.0, "band_gap_with_spin_orbit_eV": 0.0, "magnetic_order": "none"}, "notes_on_the_results": {"notes": ["When HSE06 is made self-consistent with spin–orbit coupling, there is still no gap."]}, "run_times": {"this_property": ["HSE06 single point with band energies (12 atoms, 98 k-points, bands at 7 k-points): 2.2 min on 16 vCPUs (Intel Xeon).", "HSE06 single point (12 atoms, 98 k-points): 1.9 min on 16 vCPUs (Intel Xeon).", "r²SCAN+SOC single point with band energies (12 atoms, 144 k-points, with a search for the band edges over many further k-points): 25 s on 16 vCPUs (Intel Xeon).", "HSE06+SOC single point with band energies (12 atoms, 98 k-points, bands at 4 k-points): 14 min on 32 vCPUs (Intel Xeon).", "Together these used 8.6 vCPU-hours."]}}